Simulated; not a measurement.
{"material": "amorphous Fe₈₅P₁₀Co₅", "nominal_atomic_percent": {"Co": 5.0, "Fe": 85.0, "P": 10.0}, "how_its_cells_were_made": "The learned potential PET-OMat-S 1.0 cooled 4 melts of about 100 atoms (starting temperature 1600 to 1700 K) at 17 to 19 K/ps, with its pressure corrected to DFT's, to 45% of their starting temperature, and then to 300 K in a few ps. VASP, in r²SCAN at one k-point, with collinear spin from a ferromagnetic start, then relaxed each glass's atoms and volume at 0 K. So fast a quench leaves more disorder than a real glass has, and the composition may really crystallise or unmix.", "cell": "Number 4 of 4. One cell's values scatter about the glass's.", "atoms_in_the_cell": {"Co": 5, "Fe": 83, "P": 9}, "structure": {"method": "A learned potential's quench, relaxed in r²SCAN by VASP.", "cubic_cell_side_angstrom": 10.526, "positions_angstrom": {"Co": [[1.78, 6.26, 9.33], [4.65, 0.65, 9.43], [5.53, 6.67, 0.12], [1.72, 3.0, 7.05], [8.77, 0.88, 2.54]], "Fe": [[3.62, 8.06, 4.22], [6.68, 7.69, 8.87], [0.58, 5.45, 7.24], [8.51, 5.0, 1.17], [0.48, 2.38, 3.3], [3.22, 8.79, 6.61], [3.88, 5.22, 9.94], [4.47, 3.08, 8.11], [0.45, 0.08, 8.89], [9.34, 8.98, 9.46], [8.66, 1.22, 8.32], [1.55, 10.51, 6.74], [1.8, 4.67, 5.09], [2.22, 5.33, 1.12], [4.37, 5.61, 4.26], [4.5, 4.49, 1.77], [8.04, 0.17, 5.59], [8.48, 6.96, 2.76], [5.0, 7.11, 6.28], [7.28, 5.97, 4.72], [5.57, 5.47, 8.36], [10.24, 1.45, 6.39], [1.1, 8.16, 7.91], [1.78, 2.87, 1.1], [3.83, 0.84, 6.81], [6.48, 1.91, 9.96], [6.64, 8.29, 1.5], [7.87, 2.66, 5.99], [1.83, 9.09, 2.49], [8.41, 4.15, 3.55], [5.83, 4.54, 6.14], [4.03, 2.82, 10.43], [10.05, 6.01, 4.75], [7.04, 2.9, 1.67], [2.01, 6.46, 3.32], [2.84, 9.65, 8.88], [7.42, 9.58, 3.4], [4.3, 7.13, 2.07], [0.22, 7.05, 0.94], [2.85, 0.22, 0.61], [9.82, 9.56, 6.77], [7.1, 8.45, 6.05], [5.69, 3.59, 3.81], [9.04, 8.33, 4.71], [5.29, 9.87, 5.22], [1.05, 8.33, 5.24], [9.36, 9.21, 1.59], [1.92, 1.86, 5.08], [6.65, 1.35, 3.72], [4.64, 9.76, 2.65], [8.28, 5.45, 8.89], [2.71, 7.83, 0.45], [4.24, 1.43, 4.23], [9.83, 3.42, 7.88], [7.07, 3.41, 8.06], [0.23, 2.25, 9.8], [4.79, 9.02, 0.02], [4.61, 1.88, 1.95], [0.16, 10.42, 4.19], [8.62, 4.85, 6.41], [7.02, 9.92, 9.84], [3.76, 3.39, 5.67], [6.53, 0.32, 1.42], [6.3, 1.0, 7.64], [2.88, 3.52, 3.24], [0.25, 4.82, 2.61], [2.72, 10.16, 4.62], [0.01, 4.69, 10.38], [9.25, 7.22, 6.95], [3.89, 7.39, 8.7], [8.76, 0.9, 0.22], [2.01, 3.94, 9.15], [6.48, 5.69, 2.32], [2.45, 1.56, 8.82], [0.49, 0.66, 1.41], [5.22, 9.36, 7.87], [10.28, 3.63, 5.32], [6.26, 4.34, 10.38], [3.34, 5.2, 7.29], [9.67, 2.88, 1.47], [8.49, 3.24, 9.97], [5.98, 7.75, 3.84], [8.33, 7.12, 0.16]], "P": [[2.62, 6.69, 5.75], [5.66, 2.17, 5.85], [7.08, 6.35, 6.99], [0.93, 9.26, 0.17], [7.75, 9.65, 7.76], [0.08, 7.71, 3.16], [9.09, 1.87, 4.38], [10.14, 6.75, 9.15], [2.44, 1.03, 2.77]]}}, "density": {"method": "The volume that VASP's r²SCAN gave after the learned potential's quench.", "known_error": "Against 31 measured amorphous metals it was 3% high on average, and its root-mean-square error in a change was 9%.", "g_per_cm3": 7.42}}